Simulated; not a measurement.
{"formula": "Sr3ZnAl", "space_group": "Cmcm", "property": "one free layer's structure and bands, and the energy to peel it off the crystal", "method": {"name": "r²SCAN+rVV10", "program": "dft", "known_error": "Layers with moments or a Hubbard U are all but untested against measurement, and in our tests of r²SCAN+rVV10 on others its exfoliation energies lay within the wide scatter of measurements for three crystals and 35% under the one measurement for a fourth, and of gapless layers only graphene has been compared, whose work function it put 0.3 eV too low."}, "notes": ["The layer's values leave out spin–orbit coupling.", "r²SCAN can give a metal moments that the real one lacks, so the layer's may be false, and so may the bands that it has with them.", "The layer was relaxed with about 14 Å of vacuum between its images, keeping its symmetry, and wasn't tested for distortions or unstable vibrations. Its cell is converged to about 0.3% by its stress, with any steps made between relaxations in fixed cells.", "The space group and the ground state are the bulk crystal's, as are the sizes of the errors in the later notes, though their warnings about the method hold for the layer too."], "caution": "Some of these results are doubtful; see the notes after them.", "values": {"exfoliation_energy_meV_per_Å2": 49.1, "exfoliation_energy_meV_per_atom": 155, "layer_band_gap_eV": 0.0, "layer_states_at_fermi_level_per_eV_per_atom": 0.59, "layer_work_function_eV": 2.81, "layer_magnetic_order": "ferromagnetic", "layer_net_moment_μB_per_formula_unit": 0.57, "layer_thickness_between_outermost_nuclei_Å": 7.58, "layer_strain_when_freed_percent": {"least": -0.9, "greatest": -0.8}, "layer_spacing_in_the_crystal_Å": 10.99, "shortest_contact_between_layers_Å": 4.4}, "structure": {"free_layer": {"layer_group_in_its_standard_setting": "p4/nmm", "cell": {"a": 5.563, "b": 5.563, "gamma": 90.0}, "columns": ["element", "x", "y", "height_Å"], "atoms": [["Sr", 0.0, 0.5, -3.788], ["Sr", 0.5, 0.0, -3.788], ["Sr", 0.0, 0.5, 0.0], ["Sr", 0.5, 0.0, 0.0], ["Sr", 0.0, 0.5, 3.788], ["Sr", 0.5, 0.0, 3.788], ["Zn", 0.5, 0.5, -1.977], ["Zn", 0.0, 0.0, 1.977], ["Al", 0.0, 0.0, -1.991], ["Al", 0.5, 0.5, 1.991]], "relaxed_in": "r²SCAN+rVV10"}, "bulk_crystal": {"cell": {"a": 5.612, "b": 21.974, "c": 5.61}, "sites": [["Sr", "4c", 0, 0.077, 0.25], ["Sr", "4c", 0, 0.2494, 0.25], ["Sr", "4c", 0, 0.4215, 0.25], ["Zn", "4c", 0, 0.6624, 0.25], ["Al", "4c", 0, 0.8389, 0.25]], "relaxed_in": "r²SCAN+rVV10", "starting_structure": "a guess, made by putting other elements into a known structure and scaling its cell"}}, "ground_state": {"method": "r²SCAN+rVV10", "program": "dft", "energy_above_hull_meV_per_atom": 46, "magnetic_order": "none"}, "notes_on_the_results": {"notes": ["Those differ slightly, which adds to the error of any difference between the runs, and can by itself fail a check.", "Unlike the crystal, the free layer has moments, from a start with parallel spins, which alone was tried.", "The shortest contact between the crystal's layers is Sr–Sr, which may be partly a chemical bond, unlike those in the van der Waals crystals of our tests."]}, "run_times": {"this_property": ["r²SCAN+rVV10 single point, 3 runs (10 atoms, 600 k-points): 16 to 34 s each on 16 vCPUs (AMD EPYC), summing to 77 s.", "r²SCAN+rVV10 single point, 5 runs (10 atoms, 100 k-points, cell with vacuum): from 24 s to 81 s (spin-polarised) on 16 vCPUs (AMD EPYC), summing to 4.7 min.", "r²SCAN+rVV10 relaxation in a fixed cell, 8 runs (10 atoms, 100 k-points, spin-polarised, cell with vacuum): from 1.9 min (3 steps) to 6.8 min (5 steps) on 16 vCPUs (AMD EPYC), summing to 28 min.", "r²SCAN+rVV10 single point with band energies, 2 runs (10 atoms, 100 k-points, bands at 57 k-points, spin-polarised, cell with vacuum): 63 s to 1.8 min each on 16 vCPUs (AMD EPYC).", "Together these used 9.8 vCPU-hours."]}}